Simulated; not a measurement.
{"formula": "Ba5(BO3)3F", "space_group": "Pnma", "property": "relaxed structure and ground state", "method": {"name": "PBEsol", "program": "dft", "in_general": "The crystal is relaxed with density functional theory in a plane-wave PAW code, using PBEsol, a GGA functional, with spin. DFT starts from a learned potential's guess (PET-MAD or PET-OMat) where that lies near the starting structure, and from the starting structure too where the guess goes far. A few collinear magnetic orders are tried wherever a moment survives, and the relaxation keeps the starting symmetry unless such an order lowers it. All this is at 0 K, for perfectly ordered crystals, without zero-point energy, spin–orbit coupling, a Hubbard U or long-range dispersion forces."}, "structure": {"cell": {"a": 7.597, "b": 14.698, "c": 10.225}, "sites": [["Ba", "4c", 0.213, 0.25, 0.0202], ["Ba", "8d", 0.0255, 0.6108, 0.2533], ["Ba", "8d", 0.2496, 0.1191, 0.3743], ["B", "4c", 0.2219, 0.25, 0.6142], ["B", "8d", 0.1978, 0.0402, 0.0607], ["O", "4c", 0.0666, 0.25, 0.5441], ["O", "4c", 0.2196, 0.25, 0.7506], ["O", "4c", 0.3824, 0.25, 0.5503], ["O", "8d", 0.0918, 0.0901, 0.1448], ["O", "8d", 0.2219, 0.0387, 0.6056], ["O", "8d", 0.2239, 0.0682, 0.9321], ["F", "4c", 0.3869, 0.25, 0.2358]], "relaxed_in": "PBEsol", "starting_structure": "a measured one from the Crystallography Open Database", "before_relaxation": {"space_group": "Pnma", "cell": {"a": 7.608, "b": 14.83, "c": 10.287}, "sites": [["Ba", "4c", 0.2123, 0.25, 0.0207], ["Ba", "8d", 0.0262, 0.6101, 0.2517], ["Ba", "8d", 0.2441, 0.1195, 0.3737], ["B", "4c", 0.2194, 0.25, 0.6147], ["B", "8d", 0.1996, 0.0407, 0.0597], ["O", "4c", 0.0654, 0.25, 0.5461], ["O", "4c", 0.2187, 0.25, 0.7494], ["O", "4c", 0.3794, 0.25, 0.5507], ["O", "8d", 0.0919, 0.0884, 0.1428], ["O", "8d", 0.2193, 0.0373, 0.6052], ["O", "8d", 0.2265, 0.0685, 0.9336], ["F", "4c", 0.3984, 0.25, 0.2351]]}}, "values": {"volume_Å3_per_atom": 15.86, "density_g_per_cm3": 5.13, "formation_energy_eV_per_atom": -2.964, "band_gap_eV": 4.12, "least_direct_gap_eV": 4.12, "magnetic_order": "none"}, "measured": ["Measured at an unlisted temperature: a = 7.608 Å, b = 14.830 Å and c = 10.287 Å (Rashchenko et al., Journal of Applied Crystallography, 2013; COD 2300387). The relaxed volume is 1.6% smaller. In the measured cell, the relaxed fractional coordinates put every atom within 0.09 Å of its measured place."], "notes_on_the_results": {"notes": ["Relaxed Ba₅(BO₃)₃F: space group Pnma, 72 atoms in the primitive cell, 15.86 Å³ per atom, 5.13 g/cm³", "Neighbours: Ba1 has 1 F at 2.57 Å and 7 O at 2.61 to 2.83 Å. Ba2 has 9 O at 2.60 to 3.19 Å. Ba3 has 2 F at 2.61 and 3.54 Å and 6 O at 2.64 to 2.94 Å [1 more O at 3.60 Å]. B1 and B2 have 3 O at 1.38 to 1.39 Å. O1, O2 and O3 have 1 B at 1.38 to 1.39 Å and 5 Ba at 2.61 to 3.00 Å. O4 has 1 B at 1.39 Å and 4 Ba (3 at 2.64 to 2.83 and 1 at 3.19 Å). O5 has 1 B at 1.39 Å and 3 Ba (1 at 2.60, 1 at 2.65 and 1 at 2.66 Å). O6 has 1 B at 1.39 Å and 4 Ba (1 at 2.71, 1 at 2.75 and 2 at 2.82 Å). F has 6 Ba (3 at 2.57 to 2.61 and 3 at 3.52 to 3.54 Å). The shortest Ba–B distance is 3.05 Å and Ba–Ba 3.80 Å.", "Formation energy: −2.964 eV per atom, from bcc Ba (space group Im-3m), α-rhombohedral B (space group R-3m), O₂ molecules and F₂ molecules.", "Magnetism: no moments survive from a start with parallel spins.", "Band gap (PBEsol): 4.12 eV, direct, at Γ."]}, "run_times": {"this_calculation": ["The learned potential PET-MAD, first guess at the structure, which DFT may not use (72 atoms): 19 s on 4 vCPUs (AMD EPYC).", "PBEsol single point, 2 runs (72 atoms): 18 s (12 k-points, spin-polarised) and 43 s (36 k-points) on 16 vCPUs.", "PBEsol relaxation (72 atoms, 12 k-points, 6 steps): 24 s on 16 vCPUs (Intel Xeon).", "PBEsol single point with band energies, 2 runs (72 atoms, 12 k-points): 15 s (bands at 4 k-points) and 1.8 min (bands at 28 k-points) on 16 vCPUs.", "Together these used 56 vCPU-minutes."]}}